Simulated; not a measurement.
{"formula": "CsLiPbS2", "space_group": "C2/m", "property": "band gap", "method": {"name": "HSE06, without phonons or spin–orbit coupling, but for the values that name the coupling", "program": "dft", "known_error": "In our tests on 56 compounds of Tl, Pb or Bi, HSE06 without spin–orbit coupling missed the measured gap by 0.5 eV on average, and was usually too wide."}, "notes": ["HSE06's band edges were sought on its k-mesh, at points where the ground state's bands lie at or near their edges, and where its own levels pointed to a narrower gap. So a place that symmetry doesn't fix is usually taken from those bands, and is only rough.", "The change that spin–orbit coupling makes to the gap is from HSE06 made self-consistent with it.", "In our tests on 16 gaps under 4 eV, HSE06 with the coupling was 0.2 eV narrower than measured on average, and it can be 1 eV narrower in an ionic crystal.", "Coordinates of k are in the reciprocal axes of the conventional cell."], "values": {"band_gap_eV": 2.61, "gap_type": "indirect", "valence_top_at": "near k = (0.98, 0.18, −0.48)", "conduction_bottom_at": "zone-boundary point k = (1, 0, 0)", "least_direct_gap_eV": 2.65, "least_direct_gap_at": "zone-boundary point k = (1, 0, 0)", "band_gap_with_spin_orbit_eV": 2.42, "least_direct_gap_with_spin_orbit_eV": 2.45}, "structure": {"cell": {"a": 15.007, "b": 4.267, "c": 9.479, "beta": 90.41}, "sites": [["Cs", "4i", 0.1624, 0, 0.1804], ["Li", "4i", 0.1964, 0, 0.5644], ["Pb", "4i", 0.444, 0, 0.2867], ["S", "4i", 0.1534, 0, 0.815], ["S", "4i", 0.3594, 0, 0.5265]], "relaxed_in": "r²SCAN+rVV10", "starting_structure": "a calculated one from the Alexandria database"}, "ground_state": {"method": "r²SCAN+rVV10", "program": "dft", "energy_above_hull_meV_per_atom": 9, "band_gap_eV": 2.21, "band_gap_with_spin_orbit_eV": 2.04, "magnetic_order": "none"}, "run_times": {"this_property": ["HSE06 single point with band energies, 2 runs (10 atoms, bands at 3 k-points): 5 s (15 k-points) and 33 s (48 k-points) on 16 vCPUs.", "HSE06+SOC single point with band energies (10 atoms, 15 k-points, bands at 3 k-points): 69 s on 16 vCPUs (Intel Xeon).", "Together these used 29 vCPU-minutes."]}}